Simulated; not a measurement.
{"formula": "Ag3Ga3SiSe8", "space_group": "P-4", "property": "piezoelectric response", "method": {"name": "r²SCAN+rVV10, from the Berry phases and stresses of strained cells, the Born charges and the vibrations at Γ, at 0 K, with the response to a field in r²SCAN", "program": "dft", "known_error": "In our tests of r²SCAN on three crystals like wurtzite, d₃₃ was 2 to 20% from the measured one, and a soft crystal's coefficients, or those whose electrons' and atoms' parts largely cancel, can be much further off."}, "notes": ["The coefficients are the independent ones of one domain, in Voigt's notation, with x along a and y in the plane of a and b. e is for a held strain, and d for a free crystal. Both change sign in the inverted crystal.", "The remaining notes are on the crystal's structure and ground state.", "r²SCAN+rVV10 puts Cu's and Ag's filled d levels too high, so such a compound's gap is typically 0.6 to 1.1 eV too narrow, and can close."], "caution": "Some of these results are doubtful; see the notes after them.", "values": {"largest_longitudinal_e_C_per_m2": 0.22, "largest_longitudinal_d_pC_per_N": 5.5, "largest_shear_d_pC_per_N": 12.5, "size_of_hydrostatic_d_pC_per_N": 0.0, "largest_longitudinal_g_mV_m_per_N": 62.8, "largest_thickness_coupling_k2_percent": 0.7, "largest_shear_thickness_coupling_k2_percent": 3.5, "largest_clamped_film_e31f_C_per_m2": 0.28, "largest_harvesting_figure_GPa": 0.91, "e_C_per_m2": {"e14": 0.23, "e15": -0.08, "e31": 0.02, "e36": 0.1}, "d_pC_per_N": {"d14": 11.7, "d15": -4.3, "d31": 0.4, "d36": 4.2}, "elastic_constants_GPa": {"C11": 69.9, "C12": 38.2, "C13": 44.8, "C33": 60.0, "C44": 19.9, "C66": 22.7, "C16": 0.4}}, "structure": {"cell": {"a": 5.967, "c": 10.415}, "sites": [["Ag", "1a", 0, 0, 0], ["Ag", "2g", 0, 0.5, 0.2648], ["Ga", "1c", 0.5, 0.5, 0], ["Ga", "2g", 0, 0.5, 0.7375], ["Si", "1b", 0, 0, 0.5], ["Se", "4h", 0.2226, 0.2548, 0.6032], ["Se", "4h", 0.2504, 0.7192, 0.8683]], "relaxed_in": "r²SCAN+rVV10", "starting_structure": "a guess, made by putting other elements into another crystal's structure, and relaxing or resizing it with learned potentials"}, "ground_state": {"method": "r²SCAN+rVV10", "program": "dft", "energy_above_hull_meV_per_atom": 3, "magnetic_order": "none"}, "notes_on_the_results": {"notes": ["The longitudinal e is largest in size along (x, y, z) = (0.50, 0.65, 0.58), at +0.22 C/m². Of that, −0.60 comes from the electrons with the atoms held, and +0.82 from the atoms' shifts.", "A plate's most nearly longitudinal thickness vibration has a coupling k² of up to 0.7%, with the plate's normal along (x, y, z) = (0.48, 0.66, 0.58). Along it, the static permittivity with the cell held is 9.7, and the stiffness against stretching is 78 GPa. A shear thickness vibration's k² is up to 3.5%, with the normal along (x, y, z) = (0.57, 0.82, 0.00). Its motion is along (x, y, z) = (0.00, 0.00, 1.00), with an e of 0.25 C/m² in size and a stiffness at zero field of 19.9 GPa. The static permittivity along that normal is 9.7.", "In a film that its substrate holds in the plane, the transverse coefficient e₃₁,f, which is the charge on its faces for a stretch in the plane, is up to 0.28 C/m² in size, with the film's normal along (x, y, z) = (0.57, 0.57, 0.59). With that normal, e₃₁,f is −0.28 C/m² for a stretch along (x, y, z) = (−0.02, −0.71, 0.71), against −0.14 for one across that. Of the −0.28, +0.57 comes from the electrons with the atoms held, and −0.85 from the atoms' shifts. The harvesting figure e₃₁,f²/ε is up to 0.91 GPa, with the normal along (x, y, z) = (0.60, 0.56, 0.58), where the film's relative permittivity is 9.8.", "In size, the largest longitudinal d is 5.5 pC/N, along (x, y, z) = (0.49, 0.65, 0.58). The largest voltage coefficient g of a plate with electrodes on its faces, which is d over the free crystal's permittivity, both along its normal, is 62.8 mV m/N, along (x, y, z) = (0.49, 0.65, 0.58). The largest shear coefficient of any cut is 12.5 pC/N in size, with the field along (x, y, z) = (0.57, 0.82, 0.00), and the shear in a plane that contains the field. The crystal isn't polar, so an equal pressure on all sides gives no polarisation.", "The electrons' and the atoms' parts largely cancel, so e and the figures that follow from it are rough."]}, "run_times": {"this_property": ["r²SCAN+rVV10 finite-difference Γ-point phonons with their ground state (15 atoms, 75 k-points): 7.9 min on 16 vCPUs (Intel Xeon).", "r²SCAN DFPT permittivity and Born charges with their ground state (15 atoms, 75 k-points, further k-points of its own for the field's response): 93 s on 16 vCPUs (Intel Xeon).", "r²SCAN+rVV10 single point with Berry-phase polarisation, 5 runs (15 atoms, 144 k-points): 21 to 61 s each on 16 vCPUs, summing to 3.3 min.", "Together these used 3.4 vCPU-hours."]}}